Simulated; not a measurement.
{"formula": "LiMgPtSb", "space_group": "F-43m", "property": "Bader charges", "method": {"name": "r²SCAN, with Bader's analysis of the density", "program": "our DFT code", "known_error": "In our tests on over 100 crystals, our DFT code's and VASP's mean charges of an element differed by 0.01 e in the median, and by about 0.3 e at most, in perchlorates, where our DFT code's match a calculation with all the electrons."}, "notes": ["A Bader charge is not an oxidation state: in a salt it's usually smaller, and in an alloy it also counts how the atoms share the space.", "Our own script averages the atoms' charges, and gives any maximum of the density on a bond between two like atoms of a non-metal or metalloid to those atoms.", "Electrons between the atoms, as in an electride, count as an atom's unless the density has a maximum there.", "The values leave out spin–orbit coupling."], "structure": {"cell": {"a": 6.481}, "sites": [["Li", "4a", 0, 0, 0], ["Mg", "4c", 0.25, 0.25, 0.25], ["Pt", "4b", 0.5, 0.5, 0.5], ["Sb", "4d", 0.75, 0.75, 0.75]], "relaxed_in": "r²SCAN", "starting_structure": "a calculated one from the Materials Project"}, "values": {"mean_charges_e": {"Li": 0.86, "Mg": 1.61, "Pt": -1.96, "Sb": -0.52}, "mean_basin_volumes_Å3": {"Li": 3.5, "Mg": 6.1, "Pt": 30.6, "Sb": 27.9}}, "ground_state": {"method": "r²SCAN", "program": "our DFT code", "energy_above_hull_meV_per_atom": 132, "magnetic_order": "none"}, "run_times": {"this_property": ["Our DFT code, r²SCAN single point with Bader charges (4 atoms, 15×15×15 k-mesh): 11 s on 4 vCPUs (AMD EPYC)."]}}